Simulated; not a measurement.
{"formula": "Hf3ZrO8", "space_group": "P-1", "property": "barrier to an ion's migration", "of": {"ion": "O", "charge": -2, "mechanism": "vacancy", "path": "the easiest that leads in all three directions"}, "method": {"name": "r²SCAN in a supercell, on paths from nudged elastic bands in the learned potential PET-MAD", "program": "The DFT code, with UPET 0.3.1 and ASE 3.30 for the paths", "known_error": "For doubly charged ions in crystals without moments we have compared only four barriers with measurements, which plain r²SCAN missed by 0.1 to 0.3 eV, three of them too low."}, "notes": ["The barrier is the least energy, above the lowest form of one isolated vacancy, at which the hops that were found join into one network in three directions. The energy to make the vacancy, its binding to other defects, and zero-point motion are left out.", "The supercell has 96 atoms and repeats every 10.6 Å, with the crystal's lattice held. The vacancy is made by removing O²⁻, against a uniform background charge, so no polaron goes with it.", "The potential's own figures and the size corrections come from structures that the learned potential PET-MAD relaxed and DFT didn't. The potential was trained on r²SCAN, and has no notion of charge.", "Each energy has its own size correction, for the strain between the defect and its periodic copies, which the potential finds in a cell of 288 atoms.", "An element's sites are numbered in the order in which the structure lists them.", "The search follows a limited number of forms and hops, and can miss a lower path.", "Fixed settings of the search for hops, unless a run says otherwise: BFGS relaxes the defect's forms to 0.015 eV/Å or for 150 steps, whichever comes first. Each hop is first relaxed halfway along, in up to 5 of the roomiest ways past the atoms in between. Only hops that may bear on a barrier, and a few more, get a band, by one of those ways. Another way gets one only if its middle lies below that band's top, so a lower way can be missed. A band starts with 5 to 9 images between its ends, and has springs of 1 eV/Å² and the improved tangent. FIRE moves it to 0.3 eV/Å or for 25 steps, and then, with its top image climbing and looser limits for the others, to 0.04 eV/Å or for 80 steps. A band that passes a resting place is split there. A top image that hasn't settled is then moved on its own, by BFGS. A hop is given up if its ends relax to other places, if over 0.12 eV/Å is left on its top image, or if an atom jumps over 2.2 Å between images. In a larger cell BFGS relaxes each form and saddle to 0.01 eV/Å or for 110 steps, with a saddle kept from moving along its band. Any band still running 120 minutes into the search is stopped, and so is any relaxation at 180 minutes.", "Fixed settings of DFT's correction of a hop: it takes up to 10 quasi-Newton steps, which start from the potential's force constants and move no atom over 0.2 Å. They end once the next is predicted to change the energy by under 0.02 eV, or 0.06 after the last that is allowed, and that change is added. A saddle whose first forces reach 0.15 eV/Å (rms) is also tested by a step off it, if any step is left.", "The values leave out spin–orbit coupling.", "The remaining notes are on the crystal's structure and ground state.", "The gap in r²SCAN is typically 20 to 30% too narrow, by our tests."], "structure": {"cell": {"a": 5.124, "b": 5.304, "c": 10.385, "alpha": 89.94, "beta": 89.92, "gamma": 80.54}, "sites": [["Hf", "2i", 0.2232, 0.2082, 0.4791], ["Hf", "2i", 0.2236, 0.2084, 0.9794], ["Hf", "2i", 0.2244, 0.7089, 0.7712], ["Zr", "2i", 0.224, 0.7088, 0.2711], ["O", "2i", 0.0497, 0.9791, 0.1281], ["O", "2i", 0.0504, 0.4769, 0.1206], ["O", "2i", 0.0526, 0.9777, 0.6284], ["O", "2i", 0.0536, 0.4797, 0.6207], ["O", "2i", 0.4289, 0.3458, 0.8335], ["O", "2i", 0.4303, 0.342, 0.3333], ["O", "2i", 0.4306, 0.844, 0.4175], ["O", "2i", 0.4314, 0.8451, 0.9164]], "relaxed_in": "r²SCAN", "starting_structure": "an ordered model of a disordered alloy, made by putting other elements into a structure from the Materials Project or the Crystallography Open Database and relaxing it with the learned potential PET-OMat"}, "values": {"barrier_in_all_three_directions_eV": 0.97, "hops_calculated_in_DFT": [{"between": "O5 and O2", "length_Å": 2.53, "saddle_above_the_lowest_form_eV": 0.67}, {"between": "O8 and O5", "length_Å": 2.79, "saddle_above_the_lowest_form_eV": 0.77}, {"between": "O8 and O5", "length_Å": 2.79, "saddle_above_the_lowest_form_eV": 0.8}, {"between": "O7 and O6", "length_Å": 2.78, "direction": "in the bc plane", "saddle_above_the_lowest_form_eV": 0.8}, {"between": "O8 and O8", "length_Å": 2.57, "saddle_above_the_lowest_form_eV": 0.85}, {"between": "O7 and O7", "length_Å": 2.56, "direction": "along [121]", "saddle_above_the_lowest_form_eV": 0.88}, {"between": "O2 and O2", "length_Å": 2.56, "saddle_above_the_lowest_form_eV": 0.89}, {"between": "O5 and O6", "length_Å": 2.58, "direction": "along [1 2 −1]", "saddle_above_the_lowest_form_eV": 0.97}, {"between": "O1 and O3", "length_Å": 2.58, "saddle_above_the_lowest_form_eV": 1.1}], "energy_above_the_lowest_form_eV": {"O8": 0.0, "O5": 0.01, "O7": 0.01, "O6": 0.06, "O2": 0.57}, "neighbours_of_the_moving_ion": {"at_the_limiting_saddle": "1 Hf at 1.90 Å and 1 Zr at 1.90 Å", "nearest_other_atom_there": "O at 2.54 Å", "nearest_Hf_there_had_they_not_moved": "1.65 Å", "nearest_Hf_when_it_is_on_its_lattice_site": "2 at 2.05 Å"}, "size_correction_in_the_barrier_eV": -0.02, "by_the_learned_potential_alone": {"barrier_in_all_three_directions_eV": 1.16, "energies_along_the_limiting_hop_without_size_correction_eV": [0.03, 0.39, 0.93, 1.18, 1.0, 0.47, 0.06], "limiting_hop_bows_by_Å": 0.0}}, "ground_state": {"method": "r²SCAN", "program": "dft", "energy_above_hull_meV_per_atom": 0, "magnetic_order": "none"}, "notes_on_the_results": {"notes": ["As the potential relaxes it, without DFT, the vacancy is lowest at O8. It is as low at O7, 0.02 eV higher at O5, 0.05 eV higher at O6 and 0.62 eV higher at O2.", "On the potential's vacancy and saddle, r²SCAN found forces of 0.09 eV/Å (rms). Relaxing them in r²SCAN moved atoms by up to 0.05 Å. That took 1 step for the vacancy and 1 step for the saddle.", "Of 53 candidate hops, the potential has a finished band for 19. With no correction for the cell's size, it has the limiting hop's top at 1.18 eV. The lowest hops that this calculation left to the potential are one from O7 to O6, of 2.80 Å in the bc plane, with its top at 0.83 eV; one from O8 to O1, of 2.53 Å, at 0.99 eV; one from O6 to O4, of 2.55 Å, at 1.00 eV. Those with no finished band include one from O2 to O1, of 2.66 Å along b, whose roughly relaxed middle lies at 1.82 eV.", "The easiest path, which crosses the crystal along b, takes 0.80 eV, by a calculation that rests partly on structures which only the potential relaxed.", "In the supercell the potential has 0.80 eV for the saddle that limits its own easiest path, and on the same structures, with no atom moved, a second potential, PET-OMat, has 0.77 eV."]}, "run_times": {"this_property": ["The learned potential PET-MAD, relaxations and nudged elastic bands for a vacancy's hops, then single points of the smaller cell in PET-OMat (95 atoms, at least 19 paths, minima and saddles relaxed again with 287 atoms): 11 min on 16 vCPUs (AMD EPYC).", "The learned potential PET-MAD, finite-difference Hessian to precondition DFT's steps, 14 runs (95 atoms): 89 s to 1.8 min each on 4 vCPUs (AMD EPYC), summing to 23 min.", "r²SCAN single point, 28 runs (95 atoms, 1 k-point, charged cell): 29 to 59 s each on 4 vCPUs (AMD EPYC), summing to 21 min.", "Together these used 5.8 vCPU-hours."]}}